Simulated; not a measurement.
{"material": "amorphous Al₉₅Zr₅ oxide", "family": "amorphous high-κ oxides", "design": {"base": "Al", "second": "Zr", "second_percent": 5, "third": null, "third_percent": 0, "fourth": null, "fourth_percent": 0, "nitrogen": 0}, "nominal_atomic_percent": {"Al": 37.62, "O": 60.4, "Zr": 1.98}, "method": "One cell of this glass, which learned potentials quenched from the melt and DFT then relaxed. One cell's values scatter about the glass's. Springs kept the hot anions from pairing. So fast a quench leaves more disorder than a real glass has, and the composition may really crystallise or unmix. VASP then calculated the cells in r²SCAN+rVV10 at one k-point, without spin. A cell counts as relaxed if no force is over 0.15 eV/Å. A learned potential proposes how the ions follow a strain or a field, and directions in which it slides are pinned. That can leave one cell's modulus a fifth too high. The moduli are Voigt's averages, an upper bound. Neighbours are counted within 1.32 times the cation's usual distance to its three nearest anions, and their means are over the cations. The mean bond length averages each kind of bond's median. The formation energy is from the elements' crystals and molecules, whose runs had their own cutoff and k-meshes, with no correction. The electrons' responses are plain r²SCAN's. The spectrum is of independent electrons on a finer mesh, with the empty bands raised by HSE06's shift. Tauc's line is fitted where α is 30,000 to 100,000 per cm, and no gap is given where it ends well below the cells' lowest transitions. The index is at 633 nm, from ε∞ in a finite field, with that spectrum's dispersion.", "check_against_measurements": {"summary": "Against measurements on dense films and bulk glasses of oxides and oxynitrides, this method's mean error, and its root-mean-square error in a change, were: density 1% low and 5% (45 cases); Young's modulus 18% low and 21% (29 cases); index 1% high and 3% (34 cases); dielectric constant κ 3% low and 37% (76 cases); Tauc gap 13% low and 23% (31 cases, and 1 with no value). Over amorphous materials of all sorts, they were 1% high and 2% for 50 bond lengths, and 1% high and 13% for 53 coordination numbers. No formation energy or thermal conductivity was compared.", "properties": {"density": {"bar": "met", "least_change_taken_as_resolved": "12%"}, "Young's modulus": {"bar": "missed, with an error in a change of 21% (23% among films), against a bar of 11% and 64% for predicting no change", "least_change_taken_as_resolved": "26%"}, "refractive index": {"bar": "missed, with an error in a change of 4.1% among films, against a bar of 3.5% and 19% for predicting no change", "least_change_taken_as_resolved": "7%"}, "dielectric constant κ": {"bar": "missed, with an error in a change of 37% (45% among films), against a bar of 15% and 90% for predicting no change", "least_change_taken_as_resolved": "57%"}, "Tauc gap": {"bar": "missed, with an error in a change of 23%, against a bar of 9% and 39% for predicting no change", "least_change_taken_as_resolved": "26%"}, "mean bond length": {"bar": "missed, with an error in a change of 2.7% among films, against a bar of 2% and 22% for predicting no change", "least_change_taken_as_resolved": "4%"}, "mean coordination number": {"bar": "missed, with an error in a change of 13% (15% among films), against a bar of 10% and 69% for predicting no change", "least_change_taken_as_resolved": "17%"}}}, "atoms_in_the_cell": {"Al": 38, "O": 61, "Zr": 2}, "density_g_per_cm3": 3.289, "youngs_modulus_gpa": 141.079, "mean_coordination": 4.6, "mean_bond_length_angstrom": 1.834, "formation_energy_ev_per_atom": -3.232, "static_dielectric_constant": 9.974, "refractive_index": 1.704, "tauc_gap_ev": 5.775, "bulk_modulus_gpa": 101.267, "shear_modulus_gpa": 55.639, "electronic_dielectric_constant": 2.857, "hse06_gap_between_levels_at_gamma_ev": 5.63, "failures": [], "structure_from_the_learned_potential": {"cubic_cell_side_angstrom": 10.338, "positions_angstrom": {"Al": [[5.26, 4.354, 9.758], [10.231, 4.27, 3.962], [0.789, 7.07, 9.946], [1.666, 2.34, 9.434], [9.692, 7.48, 7.216], [1.99, 9.021, 6.06], [6.7, 8.809, 2.966], [3.591, 9.265, 3.719], [7.632, 3.269, 9.302], [4.341, 7.497, 6.26], [7.451, 8.727, 5.858], [6.163, 3.069, 5.048], [9.958, 10.324, 7.943], [1.989, 5.805, 7.275], [3.005, 9.039, 0.655], [5.238, 8.804, 9.213], [7.66, 9.315, 10.261], [0.864, 1.411, 5.291], [0.335, 10.125, 0.102], [7.85, 6.436, 9.103], [1.24, 6.626, 2.518], [5.023, 4.194, 2.412], [8.297, 0.778, 4.228], [9.425, 2.041, 1.569], [4.46, 6.907, 1.736], [0.921, 10.191, 3.153], [10.212, 4.342, 0.707], [10.074, 4.564, 8.084], [5.952, 6.36, 4.357], [3.87, 6.454, 9.257], [3.78, 3.493, 7.27], [6.902, 0.638, 7.828], [8.073, 5.349, 6.053], [9.059, 7.162, 3.981], [4.126, 0.654, 5.889], [6.632, 2.088, 1.805], [8.934, 2.425, 6.51], [2.968, 4.968, 4.544]], "O": [[4.628, 7.59, 8.067], [7.53, 9.344, 1.597], [10.169, 1.255, 6.778], [5.485, 5.807, 2.687], [5.995, 2.991, 3.297], [7.194, 9.761, 4.409], [8.085, 1.944, 8.11], [9.028, 7.931, 5.557], [6.359, 10.292, 9.435], [0.035, 0.432, 1.677], [1.682, 1.52, 3.614], [6.578, 4.823, 5.276], [3.507, 3.819, 3.244], [1.37, 5.328, 3.771], [7.915, 2.444, 0.529], [0.494, 8.899, 7.231], [8.724, 4.067, 7.057], [7.369, 7.241, 3.518], [9.105, 5.477, 4.596], [8.045, 9.757, 7.18], [2.292, 0.586, 6.131], [4.693, 2.647, 5.961], [5.226, 0.99, 1.499], [7.604, 2.019, 5.391], [3.89, 9.08, 5.588], [6.108, 7.57, 5.75], [6.901, 7.854, 9.598], [2.874, 2.016, 0.582], [9.177, 9.84, 9.57], [0.352, 2.705, 0.368], [4.977, 8.364, 2.92], [8.105, 1.534, 2.706], [9.703, 3.782, 2.338], [0.255, 5.926, 7.078], [10.246, 7.662, 2.863], [10.27, 2.989, 5.135], [5.848, 2.782, 8.927], [9.573, 7.196, 9.145], [2.507, 7.28, 6.46], [4.238, 4.898, 8.31], [4.225, 6.177, 4.911], [1.817, 9.057, 4.244], [2.788, 7.264, 2.134], [4.305, 5.551, 0.406], [9.98, 0.301, 4.383], [2.132, 6.495, 8.969], [9.166, 4.585, 9.601], [4.368, 7.92, 0.251], [3.76, 9.931, 9.589], [5.401, 3.366, 0.936], [3.252, 2.296, 8.45], [0.694, 5.876, 0.937], [2.743, 9.986, 2.128], [6.855, 5.007, 9.441], [1.317, 8.648, 0.203], [1.228, 3.847, 8.478], [2.637, 4.464, 6.228], [0.936, 0.721, 9.098], [5.373, 0.346, 7.093], [4.262, 0.622, 4.072], [8.048, 6.546, 7.341]], "Zr": [[4.568, 1.424, 9.865], [3.402, 1.734, 2.576]]}}, "structure_relaxed_by_dft": {"cubic_cell_side_angstrom": 10.331, "positions_angstrom": {"Al": [[5.258, 4.337, 9.744], [10.228, 4.272, 3.959], [0.782, 7.063, 9.939], [1.668, 2.342, 9.435], [9.683, 7.477, 7.208], [1.986, 9.019, 6.058], [6.69, 8.802, 2.967], [3.599, 9.283, 3.733], [7.639, 3.272, 9.298], [4.333, 7.497, 6.257], [7.441, 8.715, 5.86], [6.156, 3.066, 5.038], [9.964, 10.322, 7.942], [1.99, 5.806, 7.273], [3.004, 8.984, 0.689], [5.235, 8.795, 9.205], [7.66, 9.311, 10.25], [0.861, 1.419, 5.291], [0.345, 10.12, 0.104], [7.831, 6.441, 9.087], [1.243, 6.626, 2.5], [5.021, 4.198, 2.391], [8.29, 0.773, 4.226], [9.414, 2.035, 1.571], [4.462, 6.895, 1.736], [0.927, 10.191, 3.154], [10.203, 4.332, 0.711], [10.069, 4.564, 8.078], [5.944, 6.353, 4.359], [3.872, 6.447, 9.263], [3.763, 3.489, 7.263], [6.896, 0.646, 7.835], [8.068, 5.342, 6.044], [9.053, 7.159, 3.976], [4.119, 0.667, 5.898], [6.626, 2.084, 1.798], [8.929, 2.426, 6.501], [2.966, 4.961, 4.537]], "O": [[4.62, 7.579, 8.059], [7.523, 9.314, 1.594], [10.156, 1.248, 6.769], [5.483, 5.807, 2.689], [5.989, 2.995, 3.289], [7.185, 9.75, 4.409], [8.088, 1.944, 8.105], [9.02, 7.93, 5.55], [6.358, 10.288, 9.438], [0.036, 0.428, 1.681], [1.687, 1.523, 3.616], [6.575, 4.817, 5.268], [3.512, 3.82, 3.24], [1.377, 5.329, 3.756], [7.912, 2.437, 0.527], [0.493, 8.894, 7.222], [8.721, 4.067, 7.048], [7.359, 7.235, 3.525], [9.106, 5.478, 4.596], [8.023, 9.75, 7.178], [2.285, 0.596, 6.123], [4.685, 2.654, 5.956], [5.217, 0.982, 1.495], [7.595, 2.018, 5.383], [3.888, 9.09, 5.598], [6.093, 7.568, 5.743], [6.894, 7.863, 9.57], [2.874, 2.027, 0.575], [9.177, 9.837, 9.562], [0.355, 2.695, 0.376], [4.964, 8.361, 2.925], [8.094, 1.529, 2.705], [9.699, 3.776, 2.344], [0.256, 5.926, 7.07], [10.236, 7.65, 2.854], [10.265, 2.996, 5.135], [5.851, 2.774, 8.914], [9.56, 7.176, 9.137], [2.503, 7.282, 6.459], [4.229, 4.888, 8.305], [4.212, 6.181, 4.897], [1.823, 9.046, 4.238], [2.777, 7.288, 2.073], [4.302, 5.524, 0.418], [9.974, 0.307, 4.377], [2.132, 6.488, 8.969], [9.164, 4.555, 9.594], [4.39, 7.892, 0.245], [3.753, 9.901, 9.609], [5.414, 3.357, 0.931], [3.248, 2.286, 8.439], [0.69, 5.867, 0.935], [2.746, 9.987, 2.133], [6.852, 5.007, 9.436], [1.312, 8.639, 0.201], [1.23, 3.843, 8.471], [2.632, 4.464, 6.218], [0.943, 0.722, 9.091], [5.345, 0.373, 7.132], [4.267, 0.638, 4.081], [8.038, 6.543, 7.327]], "Zr": [[4.564, 1.401, 9.837], [3.406, 1.736, 2.56]]}}, "run_times": ["melt and quench on the learned potential PET-MAD-S 1.6 (with VASP's single points, to correct its pressure), 6 runs (101 atoms): 2,758 to 4,601 s each on 4 vCPUs (AMD EPYC, Intel Xeon).", "r²SCAN+rVV10 relaxation in VASP, 6 runs (101 atoms): 164 to 343 s each on 16 vCPUs (AMD EPYC, Intel Xeon).", "r²SCAN response to a field in VASP, 4 runs (101 atoms): 673 to 892 s each on 16 vCPUs (AMD EPYC).", "r²SCAN+rVV10 force constants in VASP, 4 runs (101 atoms): 389 to 681 s each on 16 vCPUs (AMD EPYC, Intel Xeon).", "r²SCAN+rVV10 elastic constants in VASP, 6 runs (101 atoms): 510 to 913 s each on 16 vCPUs (AMD EPYC, Intel Xeon).", "HSE06 levels in VASP, 4 runs (101 atoms): 102 to 152 s each on 16 vCPUs (AMD EPYC, Intel Xeon).", "r²SCAN optical spectrum in VASP, 4 runs (101 atoms): 292 to 553 s each on 16 vCPUs (AMD EPYC, Intel Xeon)."]}